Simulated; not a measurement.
{"formula": "K2TaWO6", "space_group": "Fm-3m", "property": "Bader charges", "method": {"name": "r²SCAN+U (U = 3 eV on W), with Bader's analysis of the density", "program": "our DFT code", "known_error": "In our tests on over 100 crystals, our DFT code's and VASP's mean charges of an element differed by 0.01 e in the median, and by about 0.3 e at most, in perchlorates, where our DFT code's match a calculation with all the electrons."}, "notes": ["A Bader charge is not an oxidation state: in a salt it's usually smaller, and in an alloy it also counts how the atoms share the space.", "Our own script averages the atoms' charges, and gives any maximum of the density on a bond between two like atoms of a non-metal or metalloid to those atoms.", "Electrons between the atoms, as in an electride, count as an atom's unless the density has a maximum there.", "The values leave out spin–orbit coupling.", "The remaining notes are on the crystal's structure and ground state.", "The magnetic orders were compared without spin–orbit coupling, which is strong on W, and can change which is lowest.", "r²SCAN+U can choose the wrong magnetic order, or give one to a crystal that really has none.", "A U can give moments to a compound with one d electron that really has none, as it does the metal SrVO₃, and VO₂, whose ions really pair."], "caution": "The crystal's structure or ground state is in some doubt; see the notes after the results.", "structure": {"cell": {"a": 7.922}, "sites": [["K", "8c", 0.25, 0.25, 0.25], ["Ta", "4a", 0, 0, 0], ["W", "4b", 0.5, 0.5, 0.5], ["O", "24e", 0.2527, 0, 0]], "relaxed_in": "r²SCAN+U (U = 3 eV on W)", "starting_structure": "a calculated one from the Alexandria database"}, "values": {"mean_charges_e": {"K": 0.84, "Ta": 2.91, "W": 2.97, "O": -1.26}, "mean_basin_volumes_Å3": {"K": 15.2, "Ta": 9.3, "W": 9.3, "O": 12.6}}, "ground_state": {"method": "r²SCAN+U", "program": "our DFT code", "energy_above_hull_meV_per_atom": 21, "magnetic_order": "antiferromagnetic", "kind_of_order_is_decided_in_this_method": false}, "notes_on_the_results": {"notes": ["The remaining notes are on the crystal's structure and ground state.", "The lowest calculated mixture of competing phases rests on the fitted energy of W, with which that metal's compounds are usually off by 0.1 eV for each of its atoms, and seldom by over 0.3. Alloys and other metal-rich compounds of W are left out in r²SCAN+U, and one of them might lower the mixture.", "The magnetic order is undecided, since the lowest states are too close to rank with confidence.", "The crystal comes out as a metal with its U, which suits insulators: a U favours moments, and an order of charges or orbitals that would open a gap can be missed."]}, "run_times": {"this_property": ["Our DFT code, r²SCAN+U single point with Bader charges (40 atoms, 256 k-points, spin-polarised): 1.8 min on 16 vCPUs (Intel Xeon)."]}}